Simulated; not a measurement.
{"formula": "Cu3Sn", "space_group": "I4/mmm", "property": "Bader charges", "method": {"name": "r²SCAN, with Bader's analysis of the density", "program": "our DFT code", "known_error": "In our tests on over 100 crystals, our DFT code's and VASP's mean charges of an element differed by 0.01 e in the median, and by about 0.3 e at most, in perchlorates, where our DFT code's match a calculation with all the electrons."}, "notes": ["A Bader charge is not an oxidation state: in a salt it's usually smaller, and in an alloy it also counts how the atoms share the space.", "Our own script averages the atoms' charges, and gives any maximum of the density on a bond between two like atoms of a non-metal or metalloid to those atoms.", "Electrons between the atoms, as in an electride, count as an atom's unless the density has a maximum there.", "The values leave out spin–orbit coupling.", "The remaining notes are on the crystal's structure and ground state.", "r²SCAN puts grey tin, the reference for Sn, about 0.1 eV per atom too far below white tin, the metal (against the real difference in Mehl et al., arXiv:2010.07168). So a metal's formation energy can be about 0.1 eV too high for each Sn atom, as our fit to measured intermetallics also finds, with a wide scatter. That changes its energy above the hull only where elemental Sn is a competing phase."], "caution": "The crystal's structure or ground state is in some doubt; see the notes after the results.", "values": {"mean_charges_e": {"Cu": -0.07, "Sn": 0.21}, "mean_basin_volumes_Å3": {"Cu": 12.7, "Sn": 17.8}}, "structure": {"cell": {"a": 3.851, "c": 7.552}, "sites": [["Cu", "2a", 0, 0, 0], ["Cu", "4d", 0, 0.5, 0.25], ["Sn", "2b", 0, 0, 0.5]], "relaxed_in": "r²SCAN", "starting_structure": "a calculated one from the Alexandria database"}, "ground_state": {"method": "r²SCAN", "program": "our DFT code", "energy_above_hull_meV_per_atom": 68, "magnetic_order": "none"}, "notes_on_the_results": {"notes": ["The remaining notes are on the crystal's structure and ground state.", "Another structure of this formula, one from the Materials Project in space group P6_3/mmc, lies 41 meV per atom below the crystal."]}, "run_times": {"this_property": ["Our DFT code, r²SCAN single point with Bader charges (4 atoms, 3,456 k-points): 20 s on 4 vCPUs (AMD EPYC)."]}}